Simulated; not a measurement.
{"formula": "Mn3Co4Si", "space_group": "I4/mmm", "property": "phonon-limited electrical resistivity", "method": {"name": "An attempt at harmonic phonons and their coupling to each spin's electrons by linear response in PBEsol, without spin–orbit coupling, and then at the Boltzmann equation with the spins held as they came out, whose result our own script scales to the converged plasma energies", "program": "dft"}, "notes": ["Magnons and disorder of the spins are left out. They add to the resistivity and mix the two spins' currents, the more so the nearer the ordering temperature is, which isn't calculated here.", "These numbers are for spins that are held in order, which can itself make directions differ. If the real crystal orders only below 300 K, or not at all, then at 300 K its current isn't polarised, and any disordered moments may scatter more than the phonons do.", "It's in PBEsol since we don't run r²SCAN's linear response on magnets.", "The remaining notes are on the crystal's structure and ground state.", "r²SCAN puts the magnetic metals Cr, Fe and Co too low in energy beside many of their compounds, so one that has been made can seem unstable, most of all where that element is among its competing phases.", "r²SCAN can give a metal moments that are too large, or that the real one lacks, and can choose the wrong order.", "r²SCAN's large moments on Mn made several metals' volumes over 5% too large in our tests."], "caution": "Some of these results are doubtful; see the notes after them.", "structure": {"cell": {"a": 3.98, "c": 11.289}, "sites": [["Mn", "2a", 0, 0, 0], ["Mn", "4e", 0, 0, 0.2517], ["Co", "8g", 0, 0.5, 0.1223], ["Si", "2b", 0, 0, 0.5]], "relaxed_in": "r²SCAN", "starting_structure": "a calculated one from the Alexandria database"}, "values": {"resistivity_300K_microohm_cm": null}, "ground_state": {"method": "r²SCAN", "program": "dft", "energy_above_hull_meV_per_atom": 40, "magnetic_order": "ferromagnetic"}, "notes_on_the_results": {"notes": ["No value is given. Its Fermi surface has features that are too fine for the mesh. There were 2 runs, in which the phonons' mesh, the k-points and the Fermi surface's mesh stood for supercells of the following widths. At 11, 34 and 89 Å, the Fermi surface wasn't well resolved. At 11, 34 and 134 Å, the same happened. No larger mesh was tried, by our limits on a calculation's memory and time.", "The run's numbers follow all the same. They may be far off.", "The DFT code relaxed the crystal again in PBEsol, starting from the ground state's magnetic order, where its volume is 2.2% smaller. The moments within its atoms' spheres are 5% below the ground state's, and its net moment is 12.99 μB per formula unit, against the ground state's 13.00. Linear response gave its harmonic phonons and their coupling to each spin's electrons, on a mesh that stands for a supercell 11 Å wide.", "With the spins held as they came out, the Boltzmann equation gives a perfect crystal 32.3 μΩ cm from phonons at 300 K, as the inverse of its mean conductivity. It is 34.3 in the plane of a and b, and 29.0 along c. The mean free path, weighted by the current, is 23.8 nm.", "Carriers, in PBEsol: those of the majority spin have a plasma energy of 2.54 eV and 0.61 states per eV per atom, with λ = 0.25 and λ_tr = 0.25. Those of the minority have a plasma energy of 0.26 eV and 0.007 states per eV per atom, with λ = 0.008 and λ_tr = 0.008. λ_tr counts each collision by how much it turns the current.", "By Ziman's formula, each spin's conductivity goes as its plasma energy squared over λ_tr. If only phonons scatter, and no collision flips a spin, the current's spin polarisation is then +54%.", "One spin has only small pockets, whose carriers have few states of that spin to scatter to. By Ziman's formula they carry 23% of the current and give 89% of the mean free path, and the other spin's own path is 3.74 nm. Such pockets depend much on the functional, and collisions that flip a spin would shorten their carriers' paths most. So the mean free path isn't among the values.", "By Drude's formula, the resistivity is scaled from the plasma energies on the Fermi surface's mesh to the converged ones. On half as many points along each axis of that mesh, it differs by up to 1%. For a spin that carries much of the current, the density of states on the mesh for the Fermi surface is 20% below the converged one, so λ is probably about as much too low. These numbers are from the run at 11, 34 and 134 Å. At q = (0.5, 0, 0.5) in the reciprocal axes of the cell that is given, where a distortion would double the primitive cell, the phonons are merely interpolated, so an instability there could be missed."], "on_the_method": {"known_error": "It leaves out magnons and disorder of the spins, and in our tests it gave 0.24 to 0.79 times the measured resistivities of seven magnets that are ordered at 300 K, and Fe's current a polarisation of 21%, against 77% measured in a film (arXiv:2412.20531). Those runs had passed the checks that this one failed."}}, "run_times": {"this_property": ["PBEsol single point, 2 runs (8 atoms, spin-polarised): 5 s (100 k-points) and 12 s (972 k-points) on 4 vCPUs (AMD EPYC).", "PBEsol relaxation (8 atoms, 400 k-points, spin-polarised, 6 steps): 14 s on 4 vCPUs (AMD EPYC).", "PBEsol DFPT electron–phonon coupling with its ground state and Boltzmann resistivity, 2 runs (8 atoms, 432 k-points, 16-point q-mesh, spin-polarised): 53 min (8,192-point fine k- and q-mesh) and 83 min (27,648-point fine k- and q-mesh) on 60 vCPUs (Intel Xeon).", "Together these used 137 vCPU-hours."]}}